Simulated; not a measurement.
{"formula": "Li2SrSiO4", "space_group": "P3_121", "property": "refractive index and optical absorption", "method": {"name": "r²SCAN by independent particles, moved to HSE06's gap, without excitons, local fields, phonons or spin–orbit coupling", "program": "dft", "known_error": "In our tests on 54 crystals with direct gaps over 1.2 eV, it missed the refractive index measured below the gap by 3% on average, while Abbe numbers were about a quarter too high, and absorption near the edge was often only half the measured."}, "notes": ["The onsets share the error of HSE06's gap. In our tests on 19 crystals other than halides to which it gave over 6 eV, HSE06 missed the measured gap, mostly an edge of absorption, by 0.65 eV on average, and was usually too narrow.", "Coordinates of k are in the reciprocal axes of the conventional cell.", "The remaining notes are on the crystal's structure and ground state.", "The gap in r²SCAN is typically 20 to 30% too narrow, by our tests."], "structure": {"cell": {"a": 5.014, "c": 12.435}, "sites": [["Li", "6c", 0.0724, 0.4093, 0.4208], ["Sr", "3a", 0.4178, 0, "1/3"], ["Si", "3b", 0.2778, 0, "5/6"], ["O", "6c", 0.0352, 0.4856, 0.0602], ["O", "6c", 0.0679, 0.7612, 0.4963]], "relaxed_in": "r²SCAN", "starting_structure": "a calculated one from the Materials Project"}, "values": {"refractive_index_at_long_wavelengths": 1.65, "electronic_permittivity": 2.73, "refractive_index_at_589_nm": 1.67, "birefringence_at_long_wavelengths": 0.003, "birefringence_at_589_nm": 0.003, "abbe_number": 67, "onset_of_direct_absorption_at_1_per_μm_eV": 6.93, "onset_above_band_gap_eV": 0.45, "onset_of_direct_absorption_at_10_per_μm_eV": 7.53, "direct_absorption_at_589_nm_per_μm": 0, "efficiency_of_an_ideal_solar_cell_0.5_μm_thick_by_direct_absorption_percent": 0.0}, "ground_state": {"method": "r²SCAN", "program": "dft", "energy_above_hull_meV_per_atom": 0, "magnetic_order": "none"}, "notes_on_the_results": {"notes": ["Every transition is moved up by 1.11 eV, which makes the least direct gap 6.68 eV, as in HSE06. The band gap in HSE06 is 6.47 eV, and without phonons nothing is absorbed between the two.", "The transition across r²SCAN's least direct gap, at a point near k = (0, 0, 0.11), is forbidden or nearly so: its Kane energy 2|p|²/m is under 0.01 eV. The first transition at that point whose mean Kane energy is 1 eV or more lies 0.26 eV higher.", "The polarisations' onsets lie close together: their spread, from where one reaches 1 per μm to where all do, is 0.03 eV.", "Up to 14 eV, the mean ε₂, smoothed, has peaks of 2.8 at 9.7 eV and 4.0 at 11.0 eV."]}, "run_times": {"this_property": ["HSE06 single point with band energies (24 atoms, 36 k-points, bands at 4 k-points): 63 s on 16 vCPUs (AMD EPYC).", "r²SCAN single point with independent-particle optics, 2 runs (24 atoms, 72 k-points): 20 s (1 k-point for the optics, 60 empty bands) and 5.3 min (82 empty bands) on 4 vCPUs (AMD EPYC).", "Together these used 39 vCPU-minutes."]}}